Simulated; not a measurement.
{"formula": "K2Se", "space_group": "Fm-3m", "property": "the gap in a hybrid whose exact exchange follows the crystal's screening at every distance", "method": {"name": "a range-separated dielectric-dependent hybrid, starting from the crystal as relaxed in r²SCAN+rVV10", "program": "dft", "run_in": "DD-RSH-CAM with spin–orbit coupling", "in_general": "DD-RSH-CAM (Chen et al., 2018, Phys. Rev. Materials 2, 073803) has full exact exchange at short range, and at long range a share 1/ε∞, by r²SCAN. Elements beyond Ni bring spin–orbit coupling, except beside some lanthanides. Zero-point motion is omitted. On 37 semiconductors without O or Cu, at measured cells, its mean error was 0.16 eV, and plain HSE06's 0.22. Many oxides' gaps are 0.5 to 1 eV too wide. The DFT code gives the permittivity, the screening and the levels. Our own scripts fit the range, and find the band edges, taking levels between the k-mesh's points from a like hybrid of shorter range."}, "notes": ["The share at long range is the inverse of the electronic permittivity, which by perturbation theory in r²SCAN is 3.08."], "values": {"band_gap_by_DD-RSH-CAM_in_eV": 4.37, "excess_of_the_least_direct_gap_over_the_band_gap_by_DD-RSH-CAM_in_eV": 0.12, "electronic_permittivity_by_r²SCAN": 3.08, "inverse_range_of_the_screening_in_Å⁻¹": 1.1}, "structure": {"cell": {"a": 7.628}, "sites": [["K", "8c", 0.25, 0.25, 0.25], ["Se", "4a", 0, 0, 0]], "relaxed_in": "r²SCAN+rVV10", "starting_structure": "a measured one from the Crystallography Open Database"}, "notes_on_the_results": {"notes": ["The DFT code calculated the crystal as relaxed in r²SCAN+rVV10, with no atom moved, and made its orbitals self-consistent in the dielectric-dependent hybrid DD-RSH-CAM. Here its share of exact exchange falls from 100% at short range to 32.5% at long range, and the rest is PBE's. The share is half way down when two electrons are 0.43 Å apart.", "The inverse range, μ = 1.10 Å⁻¹, is fitted to the screening, as calculated at 458 wavevectors in the random-phase approximation on r²SCAN's bands.", "Band gap in DD-RSH-CAM, with spin–orbit coupling: 4.37 eV, indirect, from X to Γ. The least direct gap is 4.49 eV, at Γ. Without the coupling the band gap is 4.48 eV."]}, "run_times": {"this_calculation": ["r²SCAN DFPT permittivity and Born charges with their ground state (3 atoms, 5×5×5 k-mesh, 6×6×6 k-mesh for the field's response in a reduced basis): 60 s on 4 vCPUs (Intel Xeon).", "RPA@r²SCAN dielectric matrix at one q-point with its ground state (3 atoms, 4 k-points, 996 empty bands, 150 eV screening cutoff): 10 s on 16 vCPUs (AMD EPYC).", "DD-RSH-CAM single point (3 atoms, 5×5×5 k-mesh): 6 s on 16 vCPUs (AMD EPYC).", "DD-RSH-CAM's screened stand-in single point with band energies (3 atoms, 5×5×5 k-mesh, bands at 4 k-points): 29 s on 16 vCPUs (AMD EPYC).", "r²SCAN+SOC single point with band energies (3 atoms, 4×4×4 k-mesh, with a search for the band edges over many further k-points): 14 s on 4 vCPUs (Intel Xeon).", "DD-RSH-CAM+SOC single point (3 atoms, 5×5×5 k-mesh): 25 s on 16 vCPUs (AMD EPYC).", "DD-RSH-CAM's screened stand-in+SOC single point with band energies (3 atoms, 5×5×5 k-mesh, bands at 1 k-point): 29 s on 16 vCPUs (AMD EPYC).", "Together these used 31 vCPU-minutes."]}}